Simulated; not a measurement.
{"formula": "HfWFe4", "space_group": "F-43m", "property": "relaxed structure and formation energy", "method": {"name": "r²SCAN", "program": "dft", "known_error": "On magnetic metals in our tests, it missed measured formation enthalpies by 0.08 eV per atom and volumes by 2% on average. Its competing phases and elements may have used any of our builds. Put on one zero, their energies agreed within 0.13 meV per atom in nine of ten, but about one magnetic run in fifty ended in another state."}, "notes": ["A learned potential took the relaxation's first steps, and DFT finished it. No distortion of lower symmetry was looked for, except any that an order of spins or orbitals brings, so the crystal may be unstable against one.", "The values with spin–orbit coupling rest on a further run, with no atom moved and the spins started along c. All the others leave it out.", "The hull is built from a list of measured and predicted phases of these elements, in the same method. Most of those were relaxed by a learned potential and then loosely by DFT, which in a few left the potential's cell as it was.", "In our tests the cohesive energies of 22 transition metals missed by 0.4 eV per atom on average, and a compound carries its elements' errors in proportion.", "The states at the Fermi level are averaged over about 0.1 eV.", "The formation energy is relative to hcp Hf, bcc W and ferromagnetic bcc Fe.", "Our list of phases has no other structure of this formula, so none was compared.", "r²SCAN puts the magnetic metals Cr, Fe and Co too low in energy beside many of their compounds, so one that has been made can seem unstable, most of all where that element is among its competing phases. In our tests, the formation energies of CoSb, Co₂P, Zr₂Co, HfCo₂, FeGe, FeSi and Cr₃Si lay about 0.1 to 0.2 eV per atom above measured ones, but those of Pt's alloys with Cr or Fe (CrPt₃, FePt, FePt₃ and Fe₃Pt) lay about as far below.", "r²SCAN can give a metal moments that are too large, or that the real one lacks, and can choose the wrong order."], "values": {"formation_energy_eV_per_atom": 0.007, "energy_above_hull_meV_per_atom": 138, "cohesive_energy_eV_per_atom": 5.49, "band_gap_eV": 0.0, "states_at_fermi_level_per_eV_per_atom": 0.95, "unenhanced_sommerfeld_coefficient_mJ_per_K2_per_mol_of_atoms": 2.24, "density_g_per_cm3": 11.87, "volume_Å3_per_atom": 13.65, "magnetic_order": "ferromagnetic", "kind_of_order_is_decided_in_this_method": true, "net_moment_μB_per_formula_unit": 9.12, "formation_energy_with_spin_orbit_eV_per_atom": 0.006, "band_gap_with_spin_orbit_eV": 0.0, "states_at_fermi_level_with_spin_orbit_per_eV_per_atom": 0.86, "dimensions_of_bonding": 3, "is_polar": false, "nearest_neighbours_Å": {"Fe–Fe": 2.42, "Hf–Fe": 2.86, "W–Fe": 2.86}, "neighbours": {"Hf": "12 Fe at 2.86 Å and 4 W at 2.99 Å", "W": "12 Fe at 2.86 Å and 4 Hf at 2.99 Å", "Fe": "6 Fe (3 at 2.42 and 3 at 2.45 Å), 3 W at 2.86 Å and 3 Hf at 2.86 Å [icosahedron]"}, "lowest_mixture_of_other_formulas": [{"formula": "HfFe5", "space_group": "F-43m", "share_of_atoms": 0.667, "formation_energy_eV_per_atom": -0.133, "structure_is_by_analogy": true}, {"formula": "HfFe2", "space_group": "Fd-3m", "share_of_atoms": 0.167, "formation_energy_eV_per_atom": -0.256, "structure_is_from": "the Materials Project"}, {"formula": "W", "share_of_atoms": 0.167}], "energy_above_that_mixture_meV_per_atom": 138}, "structure": {"cell": {"a": 6.894}, "sites": [["Hf", "4a", 0, 0, 0], ["W", "4c", 0.25, 0.25, 0.25], ["Fe", "16e", 0.6244, 0.6244, 0.6244]], "relaxed_in": "r²SCAN", "before_relaxation": {"source": "a calculated one from the Alexandria database", "space_group": "F-43m", "cell": {"a": 6.826}, "sites": [["Hf", "4a", 0, 0, 0], ["W", "4c", 0.25, 0.25, 0.25], ["Fe", "16e", 0.6246, 0.6246, 0.6246]]}}, "run_times": {"relaxation_and_ground_state": ["The learned potential PET-OMat, first guess at the structure, which DFT may not use (6 atoms): 9 s on 4 vCPUs (AMD EPYC).", "r²SCAN single point, 10 runs: from 5 s (6 atoms, 5×5×5 k-mesh, spin-polarised) to 52 s (12 atoms, 256 k-points, spin-polarised, light settings) on 4 vCPUs, summing to 5.0 min.", "r²SCAN single point (12 atoms, 500 k-points, spin-polarised): 40 s on 16 vCPUs (Intel Xeon).", "r²SCAN relaxation (6 atoms, 8×8×8 k-mesh, spin-polarised, 6 steps): 27 s on 4 vCPUs (Intel Xeon).", "r²SCAN relaxation, 2 runs (spin-polarised): 26 s (12 atoms, 256 k-points, 6 steps) and 43 s (6 atoms, 8×8×8 k-mesh, 5 steps) on 16 vCPUs (Intel Xeon).", "r²SCAN single point with band energies (6 atoms, 10×10×10 k-mesh, bands at 108 k-points, spin-polarised): 34 s on 4 vCPUs (Intel Xeon).", "r²SCAN single point with density of states (6 atoms, 6×6×6 k-mesh, 12×12×12 k-mesh for the density of states, spin-polarised): 30 s on 4 vCPUs (Intel Xeon).", "r²SCAN+SOC single point with density of states (6 atoms, 6×6×6 k-mesh, 12×12×12 k-mesh for the density of states): 82 s on 16 vCPUs (Intel Xeon).", "Together these used 78 vCPU-minutes."]}}